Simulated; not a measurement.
{"formula": "Sr3CaN2I2", "space_group": "Cm", "property": "Bader charges", "method": {"name": "r²SCAN+rVV10, with Bader's analysis of the density", "program": "our DFT code", "known_error": "In our tests on over 100 crystals, our DFT code's and VASP's mean charges of an element differed by 0.01 e in the median, and by about 0.3 e at most, in perchlorates, where our DFT code's match a calculation with all the electrons."}, "notes": ["A Bader charge is not an oxidation state: in a salt it's usually smaller, and in an alloy it also counts how the atoms share the space.", "Our own script averages the atoms' charges, and gives any maximum of the density on a bond between two like atoms of a non-metal or metalloid to those atoms.", "The values leave out spin–orbit coupling.", "The remaining notes are on the crystal's structure and ground state.", "The gap in r²SCAN+rVV10 is typically 20 to 30% too narrow, by our tests."], "structure": {"cell": {"a": 15.356, "b": 3.943, "c": 6.832, "beta": 98.36}, "sites": [["Sr", "2a", 0, 0, 0], ["Sr", "2a", 0.1747, 0, 0.7257], ["Sr", "2a", 0.503, 0, 0.499], ["Ca", "2a", 0.6655, 0, 0.216], ["N", "2a", 0.0894, 0, 0.3551], ["N", "2a", 0.5883, 0, 0.8691], ["I", "2a", 0.3312, 0, 0.1166], ["I", "2a", 0.8361, 0, 0.6065]], "relaxed_in": "r²SCAN+rVV10", "starting_structure": "a calculated one, made by putting other elements into a structure from the Materials Project or the Crystallography Open Database and relaxing it with the learned potential PET-OMat"}, "values": {"mean_charges_e": {"Sr": 1.41, "Ca": 1.44, "N": -2.02, "I": -0.82}, "mean_basin_volumes_Å3": {"Sr": 19.2, "Ca": 14.5, "N": 23.6, "I": 42.7}}, "ground_state": {"method": "r²SCAN+rVV10", "program": "our DFT code", "energy_above_hull_meV_per_atom": 10, "magnetic_order": "none"}, "run_times": {"this_property": ["Our DFT code, r²SCAN+rVV10 single point with Bader charges (8 atoms, 200 k-points): 40 s on 4 vCPUs (Intel Xeon)."]}}